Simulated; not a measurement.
{"formula": "ScRu2Al", "space_group": "P4/mmm", "property": "relaxed structure and formation energy", "method": {"name": "r²SCAN", "program": "dft", "known_error": "On alloys and other crystals with few anions or none in our tests, it missed measured formation enthalpies by 0.05 eV per atom and volumes by 1.5% on average. Its competing phases and elements may have used any of our builds. Put on one zero, their energies agreed within 0.13 meV per atom in nine of ten, but about one magnetic run in fifty ended in another state."}, "notes": ["A learned potential took the relaxation's first steps, and DFT finished it. No distortion of lower symmetry was looked for, except any that an order of spins or orbitals brings, so the crystal may be unstable against one.", "The hull is built from a list of measured and predicted phases of these elements, in the same method. Most of those were relaxed by a learned potential and then loosely by DFT, which in a few left the potential's cell as it was.", "In our tests the cohesive energies of 22 transition metals missed by 0.4 eV per atom on average, and a compound carries its elements' errors in proportion.", "The states at the Fermi level are averaged over about 0.1 eV.", "The formation energy is relative to hcp Sc (ferromagnetic in r²SCAN, unlike the real metal; the moments lower that metal by about 40 meV per Sc atom), hcp Ru and fcc Al."], "caution": "Some of these results are doubtful; see the notes after them.", "values": {"formation_energy_eV_per_atom": -0.628, "energy_above_hull_meV_per_atom": 8, "cohesive_energy_eV_per_atom": 5.68, "band_gap_eV": 0.0, "states_at_fermi_level_per_eV_per_atom": 0.87, "unenhanced_sommerfeld_coefficient_mJ_per_K2_per_mol_of_atoms": 2.05, "density_g_per_cm3": 7.72, "volume_Å3_per_atom": 14.74, "magnetic_order": "none", "dimensions_of_bonding": 3, "is_polar": false, "nearest_neighbours_Å": {"Ru–Al": 2.68, "Sc–Ru": 2.68}, "neighbours": {"Sc": "8 Ru at 2.68 Å, 4 Al at 3.07 Å and 2 Sc at 3.14 Å", "Ru": "4 Sc at 2.68 Å, 4 Al at 2.68 Å and 6 Ru (4 at 3.07 and 2 at 3.14 Å)", "Al": "8 Ru at 2.68 Å, 4 Sc at 3.07 Å and 2 Al at 3.14 Å"}, "lowest_mixture_of_other_formulas": [{"formula": "RuAl", "space_group": "Pm-3m", "share_of_atoms": 0.5, "formation_energy_eV_per_atom": -0.712, "structure_is_from": "the Materials Project"}, {"formula": "ScRu", "space_group": "Pm-3m", "share_of_atoms": 0.5, "formation_energy_eV_per_atom": -0.559, "structure_is_from": "the Materials Project"}], "energy_above_that_mixture_meV_per_atom": 8}, "structure": {"cell": {"a": 4.336, "c": 3.136}, "sites": [["Sc", "1a", 0, 0, 0], ["Ru", "2e", 0, 0.5, 0.5], ["Al", "1c", 0.5, 0.5, 0]], "relaxed_in": "r²SCAN", "before_relaxation": {"source": "a calculated one from the Alexandria database", "space_group": "P4/mmm", "cell": {"a": 4.347, "c": 3.182}, "sites": [["Sc", "1a", 0, 0, 0], ["Ru", "2e", 0, 0.5, 0.5], ["Al", "1c", 0.5, 0.5, 0]]}}, "notes_on_the_results": {"notes": ["Learned potentials relaxed some other structures of this formula and put them higher, and DFT didn't calculate them, so one may still be lower. The nearest is in space group Fm-3m, and is estimated to lie about 35 meV per atom higher.", "The relaxed crystal is itself among the listed phases, one from Alexandria.", "No lower state came from starting with parallel or opposed spins. The first, coarse run had moments, which died in the relaxation."]}, "run_times": {"relaxation_and_ground_state": ["The learned potential PET-MAD, first guess at the structure, which DFT may not use (4 atoms): 17 s on 4 vCPUs (AMD EPYC).", "r²SCAN single point, 16 runs: from 6 s (4 atoms, 144 k-points, spin-polarised) to 18 s (8 atoms, 252 k-points, spin-polarised, light settings) on 4 vCPUs (AMD EPYC), summing to 2.7 min.", "r²SCAN relaxation, 2 runs (4 atoms, 576 k-points, spin-polarised, 4 steps): 17 to 21 s each on 4 vCPUs (AMD EPYC).", "r²SCAN relaxation (4 atoms, 3,388 k-points, 5 steps): 9 s on 16 vCPUs (AMD EPYC).", "r²SCAN single point with band energies (4 atoms, 784 k-points, bands at 333 k-points): 9 s on 4 vCPUs (AMD EPYC).", "Together these used 18 vCPU-minutes."]}}